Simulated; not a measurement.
{"formula": "PrRh2Si2", "space_group": "I4/mmm", "property": "relaxed structure and formation energy", "method": {"name": "r²SCAN", "program": "our DFT code", "known_error": "On compounds of trivalent lanthanides with 4f in the core in our tests, it missed measured volumes by 1.5% and five formation enthalpies by 0.1 eV per atom on average. Its competing phases and elements may have used one too. Put on one zero, their energies agreed within 0.13 meV per atom in nine of ten, but about one magnetic run in fifty ended in another state."}, "notes": ["A learned potential took the relaxation's first steps, and DFT finished it. No distortion of lower symmetry was looked for, except any that an order of spins or orbitals brings, so the crystal may be unstable against one.", "The hull is built from a list of measured and predicted phases of these elements, in the same method. Most of those were relaxed by a learned potential and then loosely by DFT, which in a few left the potential's cell as it was.", "The states at the Fermi level are averaged over about 0.1 eV.", "The formation energy is relative to double hcp Pr, fcc Rh and diamond Si.", "Our list of phases has no other structure of this formula, so none was compared.", "Pr is calculated as trivalent, with its 4f electrons held in the core, so their moment and levels are left out. Its PAW file is pslibrary's, regenerated with an added f projector that was set by agreement with VASP.", "Holding 4f in the core leaves false steps in formation energy from one lanthanide to the next. The energy above the hull mostly cancels these steps. A frozen 4f shell overstates the lanthanides' contraction. In our r²SCAN tests against measured cells, insulators' volumes were typically 2% too large with Pr or Nd and 1 to 2% too small with Dy to Tm, against 0.5% too large with Y, La or Lu."], "structure": {"cell": {"a": 4.1, "c": 10.219}, "sites": [["Pr", "2a", 0, 0, 0], ["Rh", "4d", 0, 0.5, 0.25], ["Si", "4e", 0, 0, 0.3728]], "relaxed_in": "r²SCAN", "before_relaxation": {"source": "a calculated one from the Materials Project", "space_group": "I4/mmm", "cell": {"a": 4.106, "c": 10.182}, "sites": [["Pr", "2a", 0, 0, 0], ["Rh", "4d", 0, 0.5, 0.25], ["Si", "4e", 0, 0, 0.3734]]}}, "values": {"formation_energy_eV_per_atom": -1.138, "energy_above_hull_meV_per_atom": 0, "band_gap_eV": 0.0, "states_at_fermi_level_per_eV_per_atom": 0.51, "unenhanced_sommerfeld_coefficient_mJ_per_K2_per_mol_of_atoms": 1.21, "density_g_per_cm3": 7.79, "volume_Å3_per_atom": 17.18, "magnetic_order_without_4f_moments": "none", "dimensions_of_bonding": 3, "is_polar": false, "nearest_neighbours_Å": {"Rh–Si": 2.4, "Pr–Si": 3.18}, "neighbours": {"Pr": "8 Si at 3.18 Å and 8 Rh at 3.28 Å [2 more Si at 3.81 Å]", "Rh": "4 Si at 2.40 Å, 4 Rh at 2.90 Å and 4 Pr at 3.28 Å", "Si": "4 Rh at 2.40 Å, 1 Si at 2.60 Å and 4 Pr at 3.18 Å [1 more Pr at 3.81 Å]"}, "lowest_mixture_of_other_formulas": [{"formula": "PrRh3Si2", "space_group": "Imma", "share_of_atoms": 0.436, "formation_energy_eV_per_atom": -1.099, "structure_is_by_analogy": true}, {"formula": "Pr2Rh3Si5", "space_group": "Ibam", "share_of_atoms": 0.364, "formation_energy_eV_per_atom": -0.995, "structure_is_by_analogy": true}, {"formula": "Pr3Rh4Si4", "space_group": "Immm", "share_of_atoms": 0.2, "formation_energy_eV_per_atom": -1.06, "structure_is_by_analogy": true}], "energy_above_that_mixture_meV_per_atom": -85}, "measured": ["The measured magnetic order is antiferromagnetic, by magnetic susceptibility, on a single crystal, at low temperature (Anand et al., arXiv:0908.4017, 2009). The calculation holds the 4f electrons of Pr in the core, and so leaves out their moments.", "The measured Néel temperature is 68 K, by specific heat, on a single crystal (Anand et al., arXiv:0908.4017, 2009). The calculation holds the 4f electrons of Pr in the core, and so leaves out their moments.", "The measured direction of the moments is along c, by magnetic susceptibility, on a single crystal (Anand et al., arXiv:0908.4017, 2009). The calculation holds the 4f electrons of Pr in the core, and so leaves out their moments.", "The measured effective moment of the f ion is 3.63 μB, along c, fitted from 100 to 300 K, from the magnetic susceptibility, on a single crystal (Anand et al., arXiv:0908.4017, 2009).", "The measured effective moment of the f ion is 3.48 μB, in the basal plane, fitted from 100 to 300 K, from the magnetic susceptibility, on a single crystal (Anand et al., arXiv:0908.4017, 2009).", "The measured resistivity is 85 μΩ cm, in the basal plane, at 300 K, by a four-probe method, on a single crystal (Anand et al., arXiv:0908.4017, 2009).", "The measured Sommerfeld coefficient is about 18 mJ/K² per mole of formula units, in the antiferromagnetic state, by relaxation calorimetry, on a single crystal (Anand et al., arXiv:0908.4017, 2009).", "A real order can be non-collinear, or repeat over a longer distance than any of the few arrangements that are calculated.", "Measured: band gap 0 eV (ThCr2Si2-type body-centred tetragonal, metallic, no gap)."], "notes_on_the_results": {"notes": ["The relaxed crystal is itself among the listed phases, one from the Materials Project, and the Materials Project or the COD lists a sample in its space group.", "No lower state came from starting with parallel or opposed spins."]}, "run_times": {"relaxation_and_ground_state": ["The learned potential PET-OMat, first guess at the structure, which DFT may not use (5 atoms): 10 s on 4 vCPUs (AMD EPYC).", "Our DFT code, r²SCAN single point, 12 runs: from 4 s (5 atoms, 400 k-points, light settings) to 13 s (10 atoms, 200 k-points, spin-polarised, light settings) on 4 vCPUs (AMD EPYC), summing to 1.7 min.", "Our DFT code, r²SCAN relaxation (5 atoms, 512 k-points, 5 steps): 10 s on 4 vCPUs (AMD EPYC).", "Our DFT code, r²SCAN single point with band energies (5 atoms, 512 k-points, bands at 284 k-points): 11 s on 4 vCPUs (AMD EPYC).", "Together these used 8.9 vCPU-minutes."]}}